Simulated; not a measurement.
{"series": "Ions by the loss of Me from SbH₃₋ₙMeₙ, in the gas", "what_changes": "the number of H ligands that Me replaces, n", "about": "These values are gathered from the members' own records, and the series may have further members that aren't given here. A pair of members is compared in the methods that have both. The methods disagree on it if two put it in opposite orders, each by more than any stated margin, and it's otherwise too close to tell if one is within that margin. Signs are counted likewise. A percentage is null where the mean size is within the margin. Agreement between methods doesn't show that they're right.", "quantities": [{"quantity": "the threshold at 0 K of dissociative attachment, with the electron on what is lost, in eV", "methods_and_checks": ["A threshold is the least energy that an electron has to bring for the parts at rest, with no barrier or resonance calculated, and a negative one means that the step gives out energy. Single points in PySCF, in a triple-zeta basis with diffuse functions (quadruple zeta for CCSD(T)), on ωB97X-D3(BJ) structures, with a shared spin–orbit shift and, unless the value is vertical, zero-point energy. A member may never have been made. Each ion has the lowest form that any start reached. Other isomers weren't searched for, and may lie lower. Thresholds of attachment aren't checked against measurements."], "members": [{"member": "e⁻ + SbH2Me → SbH2 + CH3⁻", "ωB97M-V": 2.33, "PBE0-D3(BJ)": 2.43, "r²SCAN-D4": 2.31, "B2GP-PLYP-D3(BJ)": 2.37, "CCSD(T)": 2.3}, {"member": "e⁻ + SbHMe2 → SbHMe + CH3⁻", "ωB97M-V": 2.4, "PBE0-D3(BJ)": 2.49, "r²SCAN-D4": 2.37, "B2GP-PLYP-D3(BJ)": 2.44, "CCSD(T)": 2.37}, {"member": "e⁻ + SbMe3 → SbMe2 + CH3⁻", "ωB97M-V": 2.45, "PBE0-D3(BJ)": 2.53, "r²SCAN-D4": 2.42, "B2GP-PLYP-D3(BJ)": 2.49, "CCSD(T)": 2.44}], "agreement": {"margin": 0.05, "all methods": {"on_each_member's_sign": {"agree": 3, "disagree": 0}, "on_each_pair's_order": {"agree": 2, "disagree": 0, "too_close_to_tell": 1}}, "PBE0-D3(BJ) against ωB97M-V": {"on_each_member's_sign": {"agree": 3, "disagree": 0}, "on_each_pair's_order": {"agree": 2, "disagree": 0, "too_close_to_tell": 1}, "mean_difference": 0.09, "mean_absolute_difference_as_percent_of_the_mean_size": 3.8, "mean_absolute_difference_in_changes_between_members_as_percent_of_their_mean_size": 16.7}, "r²SCAN-D4 against ωB97M-V": {"on_each_member's_sign": {"agree": 3, "disagree": 0}, "on_each_pair's_order": {"agree": 2, "disagree": 0, "too_close_to_tell": 1}, "mean_difference": -0.0267, "mean_absolute_difference_as_percent_of_the_mean_size": 1.1, "mean_absolute_difference_in_changes_between_members_as_percent_of_their_mean_size": 8.3}, "B2GP-PLYP-D3(BJ) against ωB97M-V": {"on_each_member's_sign": {"agree": 3, "disagree": 0}, "on_each_pair's_order": {"agree": 2, "disagree": 0, "too_close_to_tell": 1}, "mean_difference": 0.04, "mean_absolute_difference_as_percent_of_the_mean_size": 1.7, "mean_absolute_difference_in_changes_between_members_as_percent_of_their_mean_size": 0.0}, "CCSD(T) against ωB97M-V": {"on_each_member's_sign": {"agree": 3, "disagree": 0}, "on_each_pair's_order": {"agree": 2, "disagree": 0, "too_close_to_tell": 1}, "mean_difference": -0.0233, "mean_absolute_difference_as_percent_of_the_mean_size": 1.0, "mean_absolute_difference_in_changes_between_members_as_percent_of_their_mean_size": 16.7}}}, {"quantity": "the threshold at 0 K of dissociative ionisation, in eV", "methods_and_checks": ["A threshold is the least energy that an electron has to bring for the parts at rest, with no barrier or resonance calculated, and a negative one means that the step gives out energy. Single points in PySCF, in a triple-zeta basis with diffuse functions (quadruple zeta for CCSD(T)), on ωB97X-D3(BJ) structures, with a shared spin–orbit shift and, unless the value is vertical, zero-point energy. A member may never have been made. Each ion has the lowest form that any start reached. Other isomers weren't searched for, and may lie lower. The check that follows covers only the members that are marked as within it. On 16 measured thresholds of dissociative ionisation (of halomethanes, three hydrides and three carbonyls), ωB97M-V is off by a mean of 0.25 eV (2.1%), which passes the limit of 3% that was set beforehand, as do its trends."], "members": [{"member": "e⁻ + SbH2Me → SbH2⁺ + CH3 + 2 e⁻", "ωB97M-V": 11.02, "PBE0-D3(BJ)": 11.09, "r²SCAN-D4": 11.05, "B2GP-PLYP-D3(BJ)": 10.94, "CCSD(T)": 10.95}, {"member": "e⁻ + SbHMe2 → SbHMe⁺ + CH3 + 2 e⁻", "ωB97M-V": 10.45, "PBE0-D3(BJ)": 10.47, "r²SCAN-D4": 10.41, "B2GP-PLYP-D3(BJ)": 10.38, "CCSD(T)": 10.41}, {"member": "e⁻ + SbMe3 → SbMe2⁺ + CH3 + 2 e⁻", "ωB97M-V": 9.98, "PBE0-D3(BJ)": 9.97, "r²SCAN-D4": 9.89, "B2GP-PLYP-D3(BJ)": 9.91, "CCSD(T)": 9.99}], "agreement": {"margin": 0.05, "all methods": {"on_each_member's_sign": {"agree": 3, "disagree": 0}, "on_each_pair's_order": {"agree": 3, "disagree": 0}}, "PBE0-D3(BJ) against ωB97M-V": {"on_each_member's_sign": {"agree": 3, "disagree": 0}, "on_each_pair's_order": {"agree": 3, "disagree": 0}, "mean_difference": 0.0267, "mean_absolute_difference_as_percent_of_the_mean_size": 0.3, "mean_absolute_difference_in_changes_between_members_as_percent_of_their_mean_size": 7.7}, "r²SCAN-D4 against ωB97M-V": {"on_each_member's_sign": {"agree": 3, "disagree": 0}, "on_each_pair's_order": {"agree": 3, "disagree": 0}, "mean_difference": -0.0333, "mean_absolute_difference_as_percent_of_the_mean_size": 0.5, "mean_absolute_difference_in_changes_between_members_as_percent_of_their_mean_size": 11.5}, "B2GP-PLYP-D3(BJ) against ωB97M-V": {"on_each_member's_sign": {"agree": 3, "disagree": 0}, "on_each_pair's_order": {"agree": 3, "disagree": 0}, "mean_difference": -0.0733, "mean_absolute_difference_as_percent_of_the_mean_size": 0.7, "mean_absolute_difference_in_changes_between_members_as_percent_of_their_mean_size": 1.0}, "CCSD(T) against ωB97M-V": {"on_each_member's_sign": {"agree": 3, "disagree": 0}, "on_each_pair's_order": {"agree": 3, "disagree": 0}, "mean_difference": -0.0333, "mean_absolute_difference_as_percent_of_the_mean_size": 0.4, "mean_absolute_difference_in_changes_between_members_as_percent_of_their_mean_size": 7.7}}}, {"quantity": "the threshold at 0 K of dissociative attachment, with the electron on what remains, in eV", "methods_and_checks": ["A threshold is the least energy that an electron has to bring for the parts at rest, with no barrier or resonance calculated, and a negative one means that the step gives out energy. Single points in PySCF, in a triple-zeta basis with diffuse functions (quadruple zeta for CCSD(T)), on ωB97X-D3(BJ) structures, with a shared spin–orbit shift and, unless the value is vertical, zero-point energy. A member may never have been made. Each ion has the lowest form that any start reached. Other isomers weren't searched for, and may lie lower. Thresholds of attachment aren't checked against measurements."], "members": [{"member": "e⁻ + SbH2Me → SbH2⁻ + CH3", "ωB97M-V": 1.07, "PBE0-D3(BJ)": 1.06, "r²SCAN-D4": 0.9, "B2GP-PLYP-D3(BJ)": 1.08, "CCSD(T)": 1.02}, {"member": "e⁻ + SbHMe2 → SbHMe⁻ + CH3", "ωB97M-V": 1.39, "PBE0-D3(BJ)": 1.39, "r²SCAN-D4": 1.24, "B2GP-PLYP-D3(BJ)": 1.39, "CCSD(T)": 1.33}, {"member": "e⁻ + SbMe3 → SbMe2⁻ + CH3", "ωB97M-V": 1.67, "PBE0-D3(BJ)": 1.68, "r²SCAN-D4": 1.52, "B2GP-PLYP-D3(BJ)": 1.64, "CCSD(T)": 1.6}], "agreement": {"margin": 0.05, "all methods": {"on_each_member's_sign": {"agree": 3, "disagree": 0}, "on_each_pair's_order": {"agree": 3, "disagree": 0}}, "PBE0-D3(BJ) against ωB97M-V": {"on_each_member's_sign": {"agree": 3, "disagree": 0}, "on_each_pair's_order": {"agree": 3, "disagree": 0}, "mean_difference": 0.0, "mean_absolute_difference_as_percent_of_the_mean_size": 0.5, "mean_absolute_difference_in_changes_between_members_as_percent_of_their_mean_size": 3.3}, "r²SCAN-D4 against ωB97M-V": {"on_each_member's_sign": {"agree": 3, "disagree": 0}, "on_each_pair's_order": {"agree": 3, "disagree": 0}, "mean_difference": -0.157, "mean_absolute_difference_as_percent_of_the_mean_size": 11.4, "mean_absolute_difference_in_changes_between_members_as_percent_of_their_mean_size": 3.3}, "B2GP-PLYP-D3(BJ) against ωB97M-V": {"on_each_member's_sign": {"agree": 3, "disagree": 0}, "on_each_pair's_order": {"agree": 3, "disagree": 0}, "mean_difference": -0.00667, "mean_absolute_difference_as_percent_of_the_mean_size": 1.0, "mean_absolute_difference_in_changes_between_members_as_percent_of_their_mean_size": 6.7}, "CCSD(T) against ωB97M-V": {"on_each_member's_sign": {"agree": 3, "disagree": 0}, "on_each_pair's_order": {"agree": 3, "disagree": 0}, "mean_difference": -0.06, "mean_absolute_difference_as_percent_of_the_mean_size": 4.4, "mean_absolute_difference_in_changes_between_members_as_percent_of_their_mean_size": 3.3}}}]}